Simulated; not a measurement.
{"formula": "PbAlIO6", "space_group": "P312", "property": "band gap", "method": {"name": "HSE06, without phonons or spin–orbit coupling, but for the values that name the coupling", "program": "dft", "known_error": "In our tests on 150 semiconductors to which it gave 1 to 4 eV, HSE06 missed the measured gap by 0.3 eV on average, and was up to about 1 eV too narrow in ionic ones."}, "notes": ["HSE06's band edges were sought on its k-mesh, at points where the ground state's bands lie at or near their edges, and where its own levels pointed to a narrower gap. So a place that symmetry doesn't fix is usually taken from those bands, and is only rough.", "The change that spin–orbit coupling makes to the gap is from HSE06 made self-consistent with it.", "In our tests on five halides of Tl or Pb, HSE06's gap with the coupling was 0.4 to 1.0 eV narrower than the measured one.", "Coordinates of k are in the reciprocal axes of the conventional cell."], "structure": {"cell": {"a": 5.055, "c": 5.474}, "sites": [["Pb", "1a", 0, 0, 0], ["Al", "1d", "1/3", "2/3", 0.5], ["I", "1f", "2/3", "1/3", 0.5], ["O", "6l", 0.3836, 0.0038, 0.6933]], "relaxed_in": "r²SCAN", "starting_structure": "a calculated one from the Alexandria database"}, "values": {"band_gap_eV": 3.35, "gap_type": "indirect", "valence_top_at": "near k = (0.66, −0.33, 0.18)", "conduction_bottom_at": "A", "least_direct_gap_eV": 3.54, "least_direct_gap_at": "A", "band_gap_with_spin_orbit_eV": 3.25, "least_direct_gap_with_spin_orbit_eV": 3.44}, "ground_state": {"method": "r²SCAN", "program": "dft", "energy_above_hull_meV_per_atom": 0, "band_gap_eV": 2.5, "band_gap_with_spin_orbit_eV": 2.42, "magnetic_order": "none"}, "run_times": {"this_property": ["HSE06 single point with band energies, 2 runs (9 atoms): 13 s (48 k-points, bands at 2 k-points) and 16 s (81 k-points, bands at 5 k-points) on 16 vCPUs.", "HSE06+SOC single point with band energies (9 atoms, 48 k-points, bands at 2 k-points): 86 s on 16 vCPUs (AMD EPYC).", "Together these used 31 vCPU-minutes."]}}